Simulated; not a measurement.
{"formula": "Y4Mg3Ga", "space_group": "P4/mmm", "property": "relaxed structure and formation energy", "method": {"name": "r²SCAN", "program": "dft", "known_error": "On alloys and other crystals with few anions or none in our tests, it missed measured formation enthalpies by 0.05 eV per atom and volumes by 1.5% on average. Its competing phases and elements may have used any of our builds. Put on one zero, their energies agreed within 0.13 meV per atom in nine of ten, but about one magnetic run in fifty ended in another state."}, "notes": ["A learned potential took the relaxation's first steps, and DFT finished it. No distortion of lower symmetry was looked for, except any that an order of spins or orbitals brings, so the crystal may be unstable against one.", "The hull is built from a list of measured and predicted phases of these elements, in the same method. Most of those were relaxed by a learned potential and then loosely by DFT, which in a few left the potential's cell as it was.", "In our tests the cohesive energies of 22 transition metals missed by 0.4 eV per atom on average, and a compound carries its elements' errors in proportion.", "The states at the Fermi level are averaged over about 0.1 eV.", "A label such as Y1 counts that element's sites, in the structure's order.", "The formation energy is relative to hcp Y (ferromagnetic in r²SCAN, unlike the real metal; the moments lower that metal by about 40 meV per Y atom), hcp Mg and α-Ga.", "Our list of phases has no other structure of this formula, so none was compared."], "caution": "Some of these results are doubtful; see the notes after them.", "values": {"formation_energy_eV_per_atom": -0.254, "energy_above_hull_meV_per_atom": 30, "cohesive_energy_eV_per_atom": 3.31, "band_gap_eV": 0.0, "states_at_fermi_level_per_eV_per_atom": 0.69, "unenhanced_sommerfeld_coefficient_mJ_per_K2_per_mol_of_atoms": 1.62, "density_g_per_cm3": 3.93, "volume_Å3_per_atom": 26.31, "magnetic_order": "ferromagnetic", "kind_of_order_is_decided_in_this_method": false, "net_moment_μB_per_formula_unit": 0.8, "dimensions_of_bonding": 3, "is_polar": false, "nearest_neighbours_Å": {"Y–Ga": 3.13, "Y–Mg": 3.26}, "neighbours": {"Y1": "8 Mg (4 at 3.26 and 4 at 3.30 Å) and 4 Y at 3.71 Å", "Y2": "4 Ga at 3.13 Å, 4 Mg at 3.30 Å and 5 Y (1 at 3.40 and 4 at 3.71 Å)", "Mg1": "8 Y at 3.30 Å and 4 Mg at 3.71 Å", "Mg2": "8 Y (4 at 3.26 and 4 at 3.30 Å), 1 Ga at 3.70 Å and 4 Mg at 3.71 Å", "Ga": "8 Y at 3.13 Å [cube]"}, "shortest_distances_of_other_pairs_Å": {"Ga–Ga": 3.71}, "lowest_mixture_of_other_formulas": [{"formula": "YMg", "space_group": "Pm-3m", "share_of_atoms": 0.667, "formation_energy_eV_per_atom": -0.112, "structure_is_from": "the Materials Project"}, {"formula": "Y3Ga2", "space_group": "I4/mcm", "share_of_atoms": 0.208, "formation_energy_eV_per_atom": -0.653, "structure_is_from": "the Materials Project"}, {"formula": "YMgGa", "space_group": "P-62m", "share_of_atoms": 0.125, "formation_energy_eV_per_atom": -0.58, "structure_is_from": "the Materials Project"}], "energy_above_that_mixture_meV_per_atom": 30}, "structure": {"cell": {"a": 3.712, "c": 15.275}, "sites": [["Y", "2g", 0, 0, 0.1314], ["Y", "2g", 0, 0, 0.3887], ["Mg", "1c", 0.5, 0.5, 0], ["Mg", "2h", 0.5, 0.5, 0.2576], ["Ga", "1d", 0.5, 0.5, 0.5]], "relaxed_in": "r²SCAN", "before_relaxation": {"source": "a calculated one from the Alexandria database", "space_group": "P4/mmm", "cell": {"a": 3.705, "c": 15.286}, "sites": [["Y", "2g", 0, 0, 0.1304], ["Y", "2g", 0, 0, 0.3876], ["Mg", "1c", 0.5, 0.5, 0], ["Mg", "2h", 0.5, 0.5, 0.2567], ["Ga", "1d", 0.5, 0.5, 0.5]]}}, "notes_on_the_results": {"notes": ["The relaxed crystal is itself among the listed phases, one from Alexandria.", "The magnetic order is undecided, since a rougher run with opposed spins, which are slight within the atomic spheres, ended near or below parallel spins and wasn't followed up. DFT often gives a metal weak moments that the real one lacks, so this one's may not be real."]}, "run_times": {"relaxation_and_ground_state": ["The learned potential PET-MAD, first guess at the structure, which DFT may not use (8 atoms): 14 s on 4 vCPUs (AMD EPYC).", "r²SCAN single point, 12 runs: from 8 s (8 atoms, 196 k-points, light settings) to 36 s (16 atoms, 100 k-points, spin-polarised, light settings) on 4 vCPUs (AMD EPYC), summing to 4.1 min.", "r²SCAN single point (16 atoms, 128 k-points, spin-polarised, light settings): 21 s on 16 vCPUs (AMD EPYC).", "r²SCAN relaxation (8 atoms, 196 k-points, spin-polarised, 5 steps): 14 s on 16 vCPUs (AMD EPYC).", "r²SCAN relaxation (8 atoms, 196 k-points, 4 steps): 19 s on 4 vCPUs (AMD EPYC).", "r²SCAN single point with band energies (8 atoms, 400 k-points, bands at 123 k-points, spin-polarised): 16 s on 16 vCPUs (AMD EPYC).", "Together these used 32 vCPU-minutes."]}}